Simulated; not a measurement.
{"formula": "ZrPd7Ge2", "space_group": "I4/mmm", "property": "Bader charges", "method": {"name": "r²SCAN, with Bader's analysis of the density", "program": "our DFT code", "known_error": "In our tests on over 100 crystals, our DFT code's and VASP's mean charges of an element differed by 0.01 e in the median, and by about 0.3 e at most, in perchlorates, where our DFT code's match a calculation with all the electrons."}, "notes": ["Sites are numbered by element in the order of the structure's list, and are given only where an element's atoms differ by 0.05 e or more.", "A Bader charge is not an oxidation state: in a salt it's usually smaller, and in an alloy it also counts how the atoms share the space.", "Our own script averages the atoms' charges, and gives any maximum of the density on a bond between two like atoms of a non-metal or metalloid to those atoms.", "Electrons between the atoms, as in an electride, count as an atom's unless the density has a maximum there."], "structure": {"cell": {"a": 4.017, "c": 20.123}, "sites": [["Zr", "2a", 0, 0, 0], ["Pd", "2b", 0, 0, 0.5], ["Pd", "4d", 0, 0.5, 0.25], ["Pd", "8g", 0, 0.5, 0.0997], ["Ge", "4e", 0, 0, 0.3259]], "relaxed_in": "r²SCAN", "starting_structure": "a calculated one from the Alexandria database"}, "values": {"mean_charges_e": {"Zr": 1.84, "Pd": -0.4, "Ge": 0.46}, "charges_of_unlike_sites_e": {"Pd1": -0.57, "Pd2": -0.21, "Pd3": -0.44}, "mean_basin_volumes_Å3": {"Zr": 12.6, "Pd": 17.6, "Ge": 13.1}}, "ground_state": {"method": "r²SCAN", "program": "our DFT code", "energy_above_hull_meV_per_atom": 27, "magnetic_order": "none"}, "run_times": {"this_property": ["Our DFT code, r²SCAN single point with Bader charges (10 atoms, 576 k-points): 24 s on 4 vCPUs (AMD EPYC)."]}}